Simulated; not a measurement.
{"formula": "Y2AuSn", "space_group": "P2_1/m", "property": "plasma frequency and Fermi velocity", "method": {"name": "r²SCAN", "program": "The DFT code and BoltzTraP2 26.3.1", "known_error": "In our tests on 28 metals, its plasma frequencies missed the measured ones by 13% in the median and were mostly too high, most of all in the magnets Fe and FeSn, at 1.7 and 2.6 times the measured."}, "notes": ["BoltzTraP2 interpolated the bands from 712 irreducible k-points. The sums over the Fermi surface are at 300 K, without spin–orbit coupling. The plasma frequency is Drude's, unscreened. All electrons are taken to have one mean free path λ, which isn't calculated. Correlations that make electrons heavier are left out."], "caution": "The crystal's structure or ground state is in some doubt; see the notes after the results.", "structure": {"cell": {"a": 6.063, "b": 4.421, "c": 8.305, "beta": 110.71}, "sites": [["Y", "2e", 0.2108, 0.25, 0.4384], ["Y", "2e", 0.224, 0.25, 0.9185], ["Au", "2e", 0.677, 0.25, 0.2964], ["Sn", "2e", 0.6694, 0.25, 0.7911]], "relaxed_in": "r²SCAN", "starting_structure": "a calculated one from the Alexandria database"}, "values": {"plasma_frequency_eV": 3.04, "rms_fermi_velocity_1e5_m_per_s": 3.41, "resistivity_times_mean_free_path_1e-16_ohm_m2": 20.3, "lowest_plasma_frequency_eV": 2.01, "highest_plasma_frequency_eV": 4.31, "resistivity_times_mean_free_path_along_best_axis_1e-16_ohm_m2": 11.1, "resistivity_times_mean_free_path_along_worst_axis_1e-16_ohm_m2": 38.9}, "ground_state": {"method": "r²SCAN", "program": "dft", "energy_above_hull_meV_per_atom": 25, "magnetic_order": "none"}, "notes_on_the_results": {"notes": ["The plasma frequency is 4.31 eV at 8° from c, 2.25 at 8° from the normal to the bc plane and 2.01 along b, with a root mean square of 3.04. On their own k-mesh, these sums have 0.79 states per eV and atom at the Fermi level.", "The resistivity times λ is 11.1 × 10⁻¹⁶ Ω m² at 11° from c, 31.2 at 11° from the normal to the bc plane and 38.9 along b, with a harmonic mean of 20.3.", "The remaining notes are on the crystal's structure and ground state.", "Another structure of this formula, one from OQMD in space group Amm2, lies 8 meV per atom below the crystal."]}, "run_times": {"this_property": ["r²SCAN single point with band energies, 5 runs (8 atoms, 240 k-points): from 7 s (bands at 104 k-points) to 43 s (bands at 320 k-points) on 16 vCPUs, summing to 1.8 min.", "BoltzTraP2, band interpolation and Boltzmann transport, 3 runs (8 atoms, 7 bands): from 3 s (104 irreducible k-points) to 4 s (712 irreducible k-points) on 4 vCPUs (AMD EPYC), summing to 11 s.", "Together these used 29 vCPU-minutes."]}}